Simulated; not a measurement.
{"subject": "GaAs with Si on 6.25% of the As sites (1.4×10²¹ cm⁻³)", "series": ["Dopants on 6.25% of the As sites of GaAs (1.4×10²¹ cm⁻³)", "Si on As in GaAs"], "host": {"name": "GaAs", "space_group": "F-43m", "conventional_vectors_ang": {"a": [5.668, 0.0, 0.0], "b": [0.0, 5.668, 0.0], "c": [0.0, 0.0, 5.668]}, "about": "Its lattice was relaxed beforehand in our DFT code, with r²SCAN.", "conduction_edge_at": "Γ", "valence_edge_at": "Γ"}, "cell": {"about": "One neutral dopant in a periodic cell with the undoped lattice, so the dopants form an ordered array, all of them substitutional, with no pairs, clusters or compensating defects. It doesn't show whether so much can be dissolved, or how much of it would be active in a real sample. In particular, one neutral dopant can't form a negative DX centre by taking another's electron.", "formula": "Ga16As15Si", "nearest_dopants_apart_ang": 9.8, "vectors_ang": [[-5.668, 5.668, 5.668], [5.668, -5.668, 5.668], [5.668, 5.668, -5.668]]}, "structure": {"method": "r²SCAN in VASP 6.6.1 (our patched build), on a k-mesh of 3×3×3, through Γ, with our own optimiser. PBEsol first relaxed 6 starts with no symmetry in a cell of 64 atoms: the dopant on its site, with its neighbours moved out or in, with a bond broken in either of two ways, and shaken. r²SCAN then relaxed the lowest few there, each with the symmetry that it nearly had, and the best once more with no symmetry and a bond stretched. The lowest, and up to three others that might be lower at this concentration, were then relaxed in this cell. A form with less symmetry is taken only if it's lower by about 0.03 eV. In r²SCAN, a dopant whose valence differs from the replaced atom's began with a moment, and unless one is given lost it, or was lower without it. A hybrid's own relaxation, which wasn't run, might trap a carrier that this leaves free.", "site": "As site, beside 4 Ga", "point_group": "-43m", "keeps_the_site's_symmetry": true, "dopant's_move_ang": 0.0, "bonds_ang": ["Ga 2.387", "Ga 2.387", "Ga 2.387", "Ga 2.387"], "the_replaced_atom's_bonds_ang": ["Ga 2.454", "Ga 2.454", "Ga 2.454", "Ga 2.454"], "atoms_near_the_dopant_ang": ["Si 0.000 0.000 0.000", "Ga -1.378 -1.378 -1.378", "Ga 1.378 1.378 -1.378", "Ga 1.378 -1.378 1.378", "Ga -1.378 1.378 1.378", "As 0.011 -2.832 2.832", "As 0.011 2.832 -2.832", "As -2.832 0.011 2.832", "As 2.832 2.832 -0.011", "As 2.832 -0.010 2.832", "As -2.832 2.832 0.011", "As -0.010 2.832 2.832", "As -0.010 -2.832 -2.832", "As 2.832 0.011 -2.832", "As 2.832 -2.832 0.011", "As -2.832 -0.010 -2.832", "As -2.832 -2.832 -0.010"]}, "lattice_strain": {"method": "r²SCAN in VASP 6.6.1 (our patched build): the doped cell's stress, less the undoped cell's and corrected for the plane waves' cutoff and the forces left on its atoms, over the host's stiffness. This is the strain that would free the cell, to first order, averaged over the dopant's orientations. It includes the free carriers' own effect. The bands below are at the undoped lattice, and the gap's further change is the undoped host's under this strain, in r²SCAN.", "known_error": "Against measured lattices, for 17 dopants in Si, Ge, diamond, GaAs, GaSb and two oxides, the median error in the strain over the dopants' density was 0.25 Å³, or 9%, with every sign right, which passed our check. In those oxides, Nb's in SrTiO₃ was 1% too large, and Sn's in In₂O₃ 37% too small. It has no layered host.", "mean_linear_strain_percent": -0.071, "linear_strain_over_the_dopants'_density_ang3": -0.51, "gap's_further_change_eV": 0.017}, "bands": {"method": "Each method is a self-consistent run in VASP 6.6.1 (our patched build) on the structure above, with a Gaussian smearing of 0.08 eV and no spin–orbit coupling. Our own script unfolds its orbitals by projecting them on the host's Bloch states. A doped cell's band edge is where most of the weight of the host's edge state has gone, so the dopant's own states may lie in the gap beyond it. Where the dopant splits degenerate states, an edge or valley is the mean of those that fold onto one k-point of the cell. Changes are from the same cell with no dopant, and an edge's own shift is against the mean potential at the cores of the host's atoms beyond the dopant's neighbours. A share on an atom is that of the weight within all the atoms' spheres. Carriers count as free where over half of their orbital (or 35%, if that gives a whole number of them) lies on the host's few states nearest the edge, or nearly all on its nearest dozen, and the edge itself holds some. Two filled orbitals that share one such state evenly count as one. The plane waves reach 430 eV, with the PAW files As_GW, Ga_d_GW and Si_GW. The undoped host's Fermi surface for that many carriers comes from fine k-meshes of its primitive cell, in the same method, at 0 K, and gives the rigid bands' values. The unfolded band's shift and slope at 4 pairs of k-points then give the values with the dopant, and those with the same carriers in a uniform background in its place. Those points lie away from the array's Bragg planes, on HSE06's surface for the nearest of 0.5, 1, 2 or 3 carriers in the cell. An ordered array also slows an orbital just by mixing in the host's states that it folds nearby, as a random alloy wouldn't. So the slope is divided by that which the same mixture of up to 14 of the nearest would have in the rigid bands. The Fermi level and the edges keep the array's repulsion between those states, except among nearly level ones, whose mean is taken. The optical mass is ne²/ε₀ωp², with ωp unscreened, so a measured plasma edge lies lower by about √ε∞. It has no enhancement by phonons. None of these functionals has the carriers' dynamical screening, which narrows a real doped crystal's gap, and only the hybrid has part of their exchange. The absorption edge is the lowest vertical transition that the carriers don't block, whether or not it's allowed, with no excitons or band tails. The band that holds no carriers is taken to shift as its edge does. The array folds host states near the valence edge onto each other, and the dopant's self-consistent potential mixes them. The scattering potential is the root-mean-square matrix element between those that first become nearly level, about 0.29 eV from the edge and 0.78 Å⁻¹ apart, times the cell's volume. Where a second band is nearly level at the same wavevector, the mean includes the element with it too, which may be zero by symmetry. In the Born approximation the rate of scattering between them goes as its square. It isn't a mobility, and says nothing of scattering between other states. It's left out where the dopant mixes them strongly with further levels.", "known_error": "The masses missed our check against measured plasma energies: for 10 pairs of host and dopant, HSE06's median error was 32%, and the meta-GGAs' 19 to 34%. In HSE06, Mo in In₂O₃ got no mass, and counts as a miss. P in Ge was within 1%, Sn in In₂O₃ about 10% too light, C in GaAs 45% too heavy, and Nb in SrTiO₃ 65% too light. Two labs' masses for Al in ZnO themselves differ by a factor of 1.8. The rise of the absorption edge, or of the Fermi level over the valence edge, missed our check: for 10 donors in oxides and GaN, HSE06's was always above the measured one, by a median of 0.24 eV, or 82%, and the meta-GGAs' by 0.23 to 0.29 eV. It had the right order in 39 of the 41 pairs of one lab's samples that differ by over 0.05 eV. The gap's narrowing by carriers missed our check: for Si in β-Ga₂O₃ and Zn in GaAs, HSE06 gave only about 12% of that inferred from measurements, and the meta-GGAs about 5%. In our tests on F in ZnO and Al in Si, a cutoff of 620 eV with finer grids moved the meta-GGAs' change of gap, Fermi level and mass by at most 1%. For Al in 54 atoms of Si, a finer k-mesh moved HSE06's by 3%, 1% and under 1%. The array's shape matters. For 147 dopants in two shapes of cell, scaled to one concentration, r²SCAN's change of gap differed by a median of 0.012 eV (28% of it), and for one in ten by over 0.04 eV, or more than its own size. Between two shapes of cell, for 120 donors and acceptors in r²SCAN, the dopant's effect on the Fermi level differed by a median of 0.006 eV (2% of its depth), and for one in ten by over 0.04 eV (9%). Its effect on the mass differed by under 4% of the mass for nine in ten. ", "HSE06, a screened hybrid": {"k_mesh": "2×2×2, shifted off Γ", "spin": "It was run without spin.", "outcome": "Each dopant gives 1 free hole to the host's valence band, or 1.4×10²¹ cm⁻³.", "undoped_gap_eV": 1.3, "gap_change_eV": -0.004, "conduction_edge": {"shift_eV": 0.178, "weight_kept_percent": 96, "on_the_dopant_percent": 2.0}, "valence_edge": {"shift_eV": 0.182, "weight_kept_percent": 96, "on_the_dopant_percent": 5.8}, "next_valleys": [{"band": "conduction", "at": "L", "from_the_edge_when_undoped_eV": 0.414, "change_eV": -0.08}], "free_holes": {"with_the_dopant": {"fermi_level_below_the_valence_edge_eV": 0.332, "fermi_level_below_the_conduction_edge_eV": 1.629, "absorption_edge's_rise_eV": 0.605, "optical_mass_in_electron_masses": 0.411, "unscreened_plasma_energy_eV": 2.15}, "undoped_in_a_uniform_background": {"gap_change_eV": -0.024, "fermi_level_below_the_valence_edge_eV": 0.358, "absorption_edge's_rise_eV": 0.61, "optical_mass_in_electron_masses": 0.424, "unscreened_plasma_energy_eV": 2.11}, "undoped_with_rigid_bands": {"fermi_level_below_the_valence_edge_eV": 0.354, "absorption_edge's_rise_eV": 0.63, "optical_mass_in_electron_masses": 0.423, "unscreened_plasma_energy_eV": 2.11, "states_at_the_fermi_level_per_eV_cm3": 6.2e+21}}, "band_at_the_fermi_surface": {"slope_over_the_undoped_band's": 1.03, "at_each_pair_of_k_points": [1.03, 1.04, 1.03, 1.03], "with_only_the_seven_nearest_put_down_to_the_array": 1.02, "with_the_array's_own_slowing": 0.97, "weight_kept_percent": 84, "on_the_dopant_percent": 7.6, "mostly_in_its_shell": "p", "on_the_replaced_atom_when_undoped_percent": 4.4}, "scattering_potential_for_holes_eV_ang3": 87.0}, "r²SCAN, a meta-GGA": {"k_mesh": "6×6×6, shifted off Γ", "spin": "It was run without spin.", "outcome": "Each dopant gives 1 free hole to the host's valence band, or 1.4×10²¹ cm⁻³.", "gap_change_eV": 0.022, "conduction_edge": {"shift_eV": 0.193, "weight_kept_percent": 96, "on_the_dopant_percent": 2.0}, "valence_edge": {"shift_eV": 0.172, "weight_kept_percent": 95, "on_the_dopant_percent": 5.9}, "next_valleys": [{"band": "conduction", "at": "L", "from_the_edge_when_undoped_eV": 0.411, "change_eV": -0.076}], "free_holes": {"with_the_dopant": {"fermi_level_below_the_valence_edge_eV": 0.324, "fermi_level_below_the_conduction_edge_eV": 1.27, "absorption_edge's_rise_eV": 0.624, "optical_mass_in_electron_masses": 0.422, "unscreened_plasma_energy_eV": 2.12}, "undoped_in_a_uniform_background": {"gap_change_eV": 0.012, "fermi_level_below_the_valence_edge_eV": 0.346, "absorption_edge's_rise_eV": 0.636, "optical_mass_in_electron_masses": 0.434, "unscreened_plasma_energy_eV": 2.09}, "undoped_with_rigid_bands": {"fermi_level_below_the_valence_edge_eV": 0.348, "absorption_edge's_rise_eV": 0.627, "optical_mass_in_electron_masses": 0.43, "unscreened_plasma_energy_eV": 2.1, "states_at_the_fermi_level_per_eV_cm3": 6.4e+21}, "rigid_bands'_change_with_spin_orbit_coupling": {"fermi_level's_depth_eV": 0.102, "optical_mass_percent": 17}}, "band_at_the_fermi_surface": {"slope_over_the_undoped_band's": 1.02, "at_each_pair_of_k_points": [1.02, 1.03, 1.02, 1.02], "with_only_the_seven_nearest_put_down_to_the_array": 1.01, "with_the_array's_own_slowing": 0.96, "weight_kept_percent": 83, "on_the_dopant_percent": 7.7, "mostly_in_its_shell": "p", "on_the_replaced_atom_when_undoped_percent": 4.5}, "scattering_potential_for_holes_eV_ang3": 84.0}, "TASK, a meta-GGA made for band gaps": {"k_mesh": "6×6×6, shifted off Γ", "spin": "It was run without spin.", "outcome": "Each dopant gives 1 free hole to the host's valence band, or 1.4×10²¹ cm⁻³.", "gap_change_eV": 0.019, "conduction_edge": {"shift_eV": 0.218, "weight_kept_percent": 96, "on_the_dopant_percent": 1.7}, "valence_edge": {"shift_eV": 0.199, "weight_kept_percent": 95, "on_the_dopant_percent": 6.0}, "next_valleys": [{"band": "conduction", "at": "L", "from_the_edge_when_undoped_eV": 0.34, "change_eV": -0.084}], "free_holes": {"with_the_dopant": {"fermi_level_below_the_valence_edge_eV": 0.337, "fermi_level_below_the_conduction_edge_eV": 1.893, "absorption_edge's_rise_eV": 0.618, "optical_mass_in_electron_masses": 0.411, "unscreened_plasma_energy_eV": 2.15}, "undoped_in_a_uniform_background": {"gap_change_eV": 0.013, "fermi_level_below_the_valence_edge_eV": 0.362, "absorption_edge's_rise_eV": 0.637, "optical_mass_in_electron_masses": 0.424, "unscreened_plasma_energy_eV": 2.11}, "undoped_with_rigid_bands": {"fermi_level_below_the_valence_edge_eV": 0.364, "absorption_edge's_rise_eV": 0.627, "optical_mass_in_electron_masses": 0.421, "unscreened_plasma_energy_eV": 2.12, "states_at_the_fermi_level_per_eV_cm3": 6.1e+21}}, "band_at_the_fermi_surface": {"slope_over_the_undoped_band's": 1.02, "at_each_pair_of_k_points": [1.02, 1.03, 1.02, 1.02], "with_only_the_seven_nearest_put_down_to_the_array": 1.02, "with_the_array's_own_slowing": 0.96, "weight_kept_percent": 83, "on_the_dopant_percent": 7.9, "mostly_in_its_shell": "p", "on_the_replaced_atom_when_undoped_percent": 4.5}, "scattering_potential_for_holes_eV_ang3": 93.0}, "LAK, a meta-GGA made for gaps and bonding": {"k_mesh": "6×6×6, shifted off Γ", "spin": "It was run without spin.", "outcome": "Each dopant gives 1 free hole to the host's valence band, or 1.4×10²¹ cm⁻³.", "gap_change_eV": 0.001, "conduction_edge": {"shift_eV": 0.183, "weight_kept_percent": 95, "on_the_dopant_percent": 1.7}, "valence_edge": {"shift_eV": 0.182, "weight_kept_percent": 95, "on_the_dopant_percent": 6.2}, "next_valleys": [{"band": "conduction", "at": "L", "from_the_edge_when_undoped_eV": 0.276, "change_eV": -0.064}], "free_holes": {"with_the_dopant": {"fermi_level_below_the_valence_edge_eV": 0.316, "fermi_level_below_the_conduction_edge_eV": 1.722, "absorption_edge's_rise_eV": 0.576, "optical_mass_in_electron_masses": 0.439, "unscreened_plasma_energy_eV": 2.08}, "undoped_in_a_uniform_background": {"gap_change_eV": 0.001, "fermi_level_below_the_valence_edge_eV": 0.34, "absorption_edge's_rise_eV": 0.599, "optical_mass_in_electron_masses": 0.451, "unscreened_plasma_energy_eV": 2.05}, "undoped_with_rigid_bands": {"fermi_level_below_the_valence_edge_eV": 0.342, "absorption_edge's_rise_eV": 0.6, "optical_mass_in_electron_masses": 0.448, "unscreened_plasma_energy_eV": 2.06, "states_at_the_fermi_level_per_eV_cm3": 6.5e+21}}, "band_at_the_fermi_surface": {"slope_over_the_undoped_band's": 1.02, "at_each_pair_of_k_points": [1.02, 1.03, 1.02, 1.02], "with_only_the_seven_nearest_put_down_to_the_array": 1.01, "with_the_array's_own_slowing": 0.95, "weight_kept_percent": 83, "on_the_dopant_percent": 8.1, "mostly_in_its_shell": "p", "on_the_replaced_atom_when_undoped_percent": 4.4}, "scattering_potential_for_holes_eV_ang3": 86.0}, "agreement": "The methods agree on the number of free carriers. At the undoped lattice the gap changes by no more than 0.01 eV in HSE06 and LAK, and widens in r²SCAN and TASK. Against the rigid bands', the optical mass changes by no more than 8% in HSE06, r²SCAN, TASK and LAK."}, "run_times": ["PBEsol relaxation of a doped cell in VASP, 6 runs (64 atoms): 239 to 291 s each on 8 vCPUs (AMD EPYC, Intel Xeon).", "r²SCAN relaxation of a doped cell in VASP, 3 runs (64 atoms): 920 to 4,819 s each on 32 vCPUs (AMD EPYC).", "r²SCAN relaxation of a doped cell in VASP (32 atoms): 643 s on 8 vCPUs (AMD EPYC).", "r²SCAN bands of the doped cell in VASP (32 atoms): 596 s on 16 vCPUs (AMD EPYC).", "r²SCAN stress of the doped cell in VASP (32 atoms): 1,086 s on 16 vCPUs (AMD EPYC).", "r²SCAN stress of the undoped cell in VASP (32 atoms): 564 s on 16 vCPUs (Intel Xeon).", "r²SCAN bands of the undoped cell in VASP (32 atoms): 640 s on 16 vCPUs (AMD EPYC).", "r²SCAN bands of the undoped cell with carriers in a uniform background in VASP (32 atoms): 507 s on 16 vCPUs (Intel Xeon).", "TASK bands of the doped cell in VASP (32 atoms): 812 s on 16 vCPUs (AMD EPYC).", "TASK bands of the undoped cell in VASP (32 atoms): 875 s on 16 vCPUs (AMD EPYC).", "TASK bands of the undoped cell with carriers in a uniform background in VASP (32 atoms): 579 s on 16 vCPUs (AMD EPYC).", "LAK bands of the doped cell in VASP (32 atoms): 469 s on 16 vCPUs (AMD EPYC).", "LAK bands of the undoped cell in VASP (32 atoms): 730 s on 16 vCPUs (AMD EPYC).", "LAK bands of the undoped cell with carriers in a uniform background in VASP (32 atoms): 689 s on 16 vCPUs (AMD EPYC).", "HSE06 bands of the doped cell in VASP (32 atoms): 1,074 s on 32 vCPUs (Intel Xeon).", "HSE06 bands of the undoped cell in VASP (32 atoms): 1,250 s on 32 vCPUs (AMD EPYC).", "HSE06 bands of the undoped cell with carriers in a uniform background in VASP (32 atoms): 1,615 s on 32 vCPUs (AMD EPYC)."]}